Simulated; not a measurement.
{"formula": "Tl2MgO4", "space_group": "Imma", "property": "refractive index and optical absorption", "method": {"name": "r²SCAN by independent particles, moved to HSE06's gap, without excitons, local fields, phonons or spin–orbit coupling", "program": "dft", "known_error": "In our tests on 54 crystals with direct gaps over 1.2 eV, it missed the refractive index measured below the gap by 3% on average, while Abbe numbers were about a quarter too high, and absorption near the edge was often only half the measured."}, "caution": "Some of these results are doubtful; see the notes after them.", "values": {"refractive_index_at_long_wavelengths": 2.37, "electronic_permittivity": 5.6, "refractive_index_at_589_nm": 2.53, "refractive_index_at_589_nm_by_polarisation": {"along a": 2.39, "along b": 2.62, "along c": 2.57}, "birefringence_at_long_wavelengths": 0.108, "birefringence_at_589_nm": 0.229, "abbe_number": null, "onset_of_direct_absorption_at_1_per_μm_eV": 1.01, "onset_above_band_gap_eV": 0.07, "onset_of_direct_absorption_at_10_per_μm_eV": 2.22, "direct_absorption_at_589_nm_per_μm": 9.1, "efficiency_of_an_ideal_solar_cell_0.5_μm_thick_by_direct_absorption_percent": 23.8}, "structure": {"cell": {"a": 6.416, "b": 6.56, "c": 9.126}, "sites": [["Tl", "4a", 0, 0, 0], ["Tl", "4e", 0, 0.25, 0.6328], ["Mg", "4c", 0.25, 0.25, 0.25], ["O", "8h", 0, 0.033, 0.2454], ["O", "8i", 0.2396, 0.25, 0.0199]], "relaxed_in": "r²SCAN", "starting_structure": "a calculated one from the Alexandria database"}, "ground_state": {"method": "r²SCAN", "program": "dft", "energy_above_hull_meV_per_atom": 33, "magnetic_order": "none"}, "notes_on_the_results": {"notes": ["Every transition is moved up by 0.75 eV, which makes the least direct gap 0.94 eV, as in HSE06. That is also its band gap.", "The transition across r²SCAN's least direct gap, at Γ, is forbidden or nearly so: its Kane energy 2|p|²/m is under 0.01 eV. The first transition at that point whose mean Kane energy is 1 eV or more lies 0.59 eV higher.", "Some polarisation reaches 1 per μm at 0.97 eV, and at 1.65 eV all of them do, a spread of 0.68 eV. By axis, it is first reached at 0.97 eV along a, 1.00 eV along b and 1.65 eV along c. In between, the strongest absorption falls back to 1.1 per μm, at 1.38 eV.", "Up to 8 eV, the mean ε₂, smoothed by 0.1 eV, has peaks of 4.4 at 4.3 eV and 3.2 at 7.3 eV.", "Light of 589 nm lies above the direct gap, so the index there is the real part of a complex one, which we haven't tested and which can change fast with the wavelength. The mean index doesn't rise from 656 nm to 486, where it is 2.61 and 2.44, so it has no Abbe number.", "Sunlight (AM1.5G) offers 51.4 mA/cm² above the band gap of 0.94 eV, of which a film 500 nm thick on a mirror, with no reflection at its front, absorbs 40.0. With only the radiative loss of a perfect absorber with that gap, a film's efficiency would be 23.8%. That is as uncertain as the absorption near the edge.", "The shift exceeds the gap that it corrects, so the strength of the absorption near the edge is uncertain. If p, d or f levels of Tl form a band edge, spin–orbit coupling mixes them, which can brighten a weak or forbidden transition, though not one that parity forbids, and can shrink the spread between polarisations.", "The onsets share the error of HSE06's gap. In our tests on 27 semiconductors to which it gave under 1 eV, HSE06 missed the measured gap by 0.2 eV on average.", "The remaining notes are on the crystal's structure and ground state.", "Learned potentials relaxed some other structures of this formula and put them higher, and DFT didn't calculate them, so one may still be lower.", "In r²SCAN, a gap as narrow as this crystal's is often half the real one, or less."]}, "run_times": {"this_property": ["HSE06 single point with band energies, 2 runs (14 atoms, 75 k-points): 25 s (bands at 4 k-points) and 40 s (bands at 7 k-points) on 16 vCPUs (Intel Xeon).", "r²SCAN single point with independent-particle optics (14 atoms, 192 k-points, 102 bands, k·p interpolation between the k-points): 64 s on 4 vCPUs (Intel Xeon).", "r²SCAN single point with independent-particle optics (14 atoms, 192 k-points, 1 k-point for the optics, 17 empty bands): 22 s on 4 vCPUs (Intel Xeon).", "Together these used 23 vCPU-minutes."]}}